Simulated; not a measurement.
{"material": "antimonene on HfS₂", "family": "stacked monolayers of unlike semiconductors", "design": {"first": "HfS2", "second": "antimonene"}, "what": "The band offsets of one monolayer on another. The barrier for an electron is the second sheet's conduction edge less the first's, and for a hole the first's valence edge less the second's. Where a sheet's two faces are of different elements, the one named last faces the other sheet. A polar sheet's free structure may be given either way up. No sheet's stability was tested. Structures are Cartesian, in Å.", "method": "Each free sheet is relaxed in r²SCAN+rVV10 within its structure type, after a rough relaxation in PBEsol. Its band edges against the vacuum are HSE06's, with r²SCAN's shift by spin–orbit coupling. A slightly strained common cell, relaxed in r²SCAN+rVV10, adds the dipole that joining makes. It stands for a twisted or incommensurate stack, on which the spacing and binding depend. The sheets' mixing of states and screening of each other are left out, as are excitons, and an alloy is one ordered cell. All is in VASP, without spin polarisation.", "check_against_measurements": {"summary": "No barrier for electrons was scored against a measurement in this family. Five between dichalcogenides of Mo, W or Pt were missed by 0.07 eV on average (Baranowski 2017, Li 2021, Catanzaro 2023, Zhao 2024, Zhang 2025). The one that was found for another sheet, from MoS₂ into BN, is converted from two measurements for holes that disagree (Xing 2020, Huberich 2026), and the calculation is 1.3 eV under their mean. The barrier for holes failed its check, mostly through doubtful measurements that it missed by up to 2.8 eV, as from WSe₂ into SnS₂ (Zribi 2019). It was 0.4 to 0.5 eV too small into BN from three dichalcogenides (Ulstrup 2019, Sushko 2020, Magorrian 2022), and 0.4 too large from MoSe₂ into PbI₂ (Xiao 2020). From WS₂ into GaS it is 0.97 eV, against 0.58 for stoichiometric GaS and 0.92 for a sulphur-poor film (Lu 2021). The least change below is a guess from those misses. No binding energy was checked.", "properties": {"barrier for electrons": {"bar": "unchecked", "least_change_taken_as_resolved": "0.6 eV"}}, "failed": {"barrier for holes": "an error in a change of 1.12 eV, against a bar of 0.35 and 1.07 for predicting no change, mostly through three doubtful measurements among nine"}}, "caution": "Some of these results are doubtful; see the notes after them.", "first": {"name": "HfS2", "formula": "HfS2", "structure_type": "octahedra, like CdI₂", "edges_against_the_facing_vacuum_eV": {"r2SCAN": {"valence": -6.692, "conduction": -5.065}, "HSE06": {"valence": -6.999, "conduction": -4.911}, "HSE06_with_spin_orbit_shift": {"valence": -6.925, "conduction": -4.918}}, "edges_in_this_cell's_zone": ["Γ", "M"], "gap_eV": 2.007, "least_direct_gap_eV": 2.883, "vacuum_rise_from_far_to_facing_side_eV": 0.0, "before_relaxing": {"symbols": ["S", "Hf", "S"], "cell": [[3.6465, 0.0, 0.0], [-1.82325, 3.157962, 0.0], [0.0, 0.0, 16.877623]], "positions": [[-0.0, 2.105308, 7.0], [0.0, 0.0, 8.438812], [1.82325, 1.052654, 9.877623]]}, "relaxed": {"symbols": ["S", "Hf", "S"], "cell": [[3.628752, 0.0, 0.0], [-1.814376, 3.142591, 0.0], [0.0, 0.0, 16.875097]], "positions": [[-0.0, 2.095061, 7.0], [-0.0, 0.0, 8.437548], [1.814376, 1.04753, 9.875097]]}}, "second": {"name": "antimonene", "formula": "Sb", "structure_type": "a buckled honeycomb", "edges_against_the_facing_vacuum_eV": {"r2SCAN": {"valence": -5.048, "conduction": -3.543}, "HSE06": {"valence": -5.178, "conduction": -3.441}, "HSE06_with_spin_orbit_shift": {"valence": -4.907, "conduction": -3.442}}, "edges_in_this_cell's_zone": ["Γ", "0.59 Å⁻¹ from Γ"], "gap_eV": 1.466, "least_direct_gap_eV": 1.919, "vacuum_rise_from_far_to_facing_side_eV": -0.0, "before_relaxing": {"symbols": ["Sb", "Sb"], "cell": [[4.292, 0.0, 0.0], [-2.146, 3.716981, 0.0], [0.0, 0.0, 15.506512]], "positions": [[0.0, 0.0, 7.0], [0.0, 2.477987, 8.506512]]}, "relaxed": {"symbols": ["Sb", "Sb"], "cell": [[4.071427, 0.0, 0.0], [-2.035714, 3.525959, 0.0], [0.0, 0.0, 15.631252]], "positions": [[0.0, 0.0, 7.0], [0.0, 2.35064, 8.631252]]}}, "alignment": "type II or III, which this method doesn't settle. In the free sheets the conduction edge of HfS₂ is 0.01 eV below the valence edge of antimonene, and with the dipole it is 0.18 eV above", "barriers_from_first_into_second_eV": {"electron": 1.281, "hole": -1.822}, "stack": {"principal_strains": [[-0.0141, -0.0141], [0.0147, 0.0147]], "spacing_A": 3.55, "rigid_binding_meV_per_A2": 12.8, "rise_of_second_sheet_by_the_dipole_eV": -0.195, "before_relaxing": {"symbols": ["S", "Hf", "S", "S", "Hf", "S", "S", "Hf", "S", "S", "Hf", "S", "Sb", "Sb", "Sb", "Sb", "Sb", "Sb"], "cell": [[7.155449, 0.0, 0.0], [-3.577725, 6.196801, 0.0], [0.0, 0.0, 22.430349]], "positions": [[-0.0, 2.065601, 7.0], [0.0, 0.0, 8.437548], [1.788862, 1.0328, 9.875097], [-1.788863, 5.164001, 7.0], [-1.788863, 3.0984, 8.437548], [-0.0, 4.1312, 9.875097], [3.577725, 2.065601, 7.0], [3.577725, 0.0, 8.437548], [5.366587, 1.0328, 9.875097], [1.788862, 5.164001, 7.0], [1.788862, 3.0984, 8.437548], [3.577724, 4.1312, 9.875097], [3.887725, 2.2356, 15.430349], [2.695149, 0.17, 13.799097], [0.31, 4.301201, 15.430349], [-0.882576, 2.2356, 13.799097], [0.31, 0.17, 15.430349], [2.695149, 4.3012, 13.799097]]}, "relaxed": {"symbols": ["S", "Hf", "S", "S", "Hf", "S", "S", "Hf", "S", "S", "Hf", "S", "Sb", "Sb", "Sb", "Sb", "Sb", "Sb"], "cell": [[7.155449, 0.0, 0.0], [-3.577725, 6.196801, 0.0], [0.0, 0.0, 22.083621]], "positions": [[-0.000776, 2.066315, 7.0], [-0.000161, -8.1e-05, 8.459906], [1.786679, 1.034628, 9.917038], [-1.787443, 5.164216, 7.000963], [5.367012, 3.098503, 8.457543], [0.000527, 4.131398, 9.924208], [3.577776, 2.064879, 7.001412], [3.577358, -8.2e-05, 8.456458], [5.365707, 1.03119, 9.920153], [1.788204, 5.163883, 7.000615], [1.788822, 3.09863, 8.457976], [3.579688, 4.130907, 9.913426], [3.88804, 2.235516, 15.079232], [2.697304, 0.167107, 13.468764], [0.309053, 4.300824, 15.083621], [-0.880125, 2.237421, 13.466984], [0.310295, 0.169917, 15.07965], [2.691557, 4.302433, 13.471056]]}}, "notes_on_the_results": {"warnings": ["Whatever its alignment is said to be, the junction has next to no gap, by HSE06's or r²SCAN's edges or at the k-points of the strained stack. Electrons can then cross between the sheets, which the stack's coarse k-mesh counts badly, so the dipole, the barriers and the type of alignment are unreliable."]}, "run_times": ["r²SCAN+rVV10 relaxation of a free sheet in VASP, on 9×9 k-points (3 atoms): 265 s on 16 vCPUs (Intel Xeon).", "r²SCAN and HSE06 bands of a free sheet in VASP, on 18×18 k-points (3 atoms): 206 s on 16 vCPUs (Intel Xeon).", "r²SCAN bands of a free sheet with spin–orbit coupling in VASP, on 36×36 k-points (3 atoms): 525 s on 16 vCPUs (AMD EPYC).", "r²SCAN+rVV10 relaxation of a free sheet in VASP, on 8×8 k-points (2 atoms): 122 s on 16 vCPUs (AMD EPYC).", "r²SCAN and HSE06 bands of a free sheet in VASP, on 12×12 k-points (2 atoms): 105 s on 16 vCPUs (AMD EPYC).", "r²SCAN bands of a free sheet with spin–orbit coupling in VASP, on 24×24 k-points (2 atoms): 168 s on 16 vCPUs (AMD EPYC).", "r²SCAN+rVV10 search for the stack's spacing in VASP, on 3×3 k-points (18 atoms): 1,546 s on 16 vCPUs (AMD EPYC).", "r²SCAN+rVV10 relaxation of the stack in VASP, on 3×3 k-points (18 atoms): 526 s on 16 vCPUs (AMD EPYC).", "r²SCAN+rVV10 energy and dipole of the stack in VASP, on 3×3 k-points (18 atoms): 391 s on 16 vCPUs (AMD EPYC).", "r²SCAN+rVV10 energy and dipole of the stack's lower sheet in VASP, on 3×3 k-points (12 atoms): 212 s on 16 vCPUs (AMD EPYC).", "r²SCAN+rVV10 energy and dipole of the stack's upper sheet in VASP, on 3×3 k-points (6 atoms): 112 s on 16 vCPUs (AMD EPYC)."]}